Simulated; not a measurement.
{"formula": "Ti7SiN8", "space_group": "Fm-3m", "property": "dilute substitutional solute", "of": {"solute": "Ba"}, "method": {"name": "r²SCAN supercell, relaxed in a fixed cell and corrected for its strain", "program": "dft", "known_error": "In pure non-magnetic metals, plain r²SCAN missed 22 measured heats of solution by 0.13 eV on average and up to 0.5, 32 changes of volume by 0.6 Å³ and up to 3.8, with transition metals' the worst, and 18 bindings with a vacancy by 0.07 eV and up to 0.2, and all three heats at saturation were 0.3 to 0.7 eV too high; no compound was checked."}, "notes": ["One atom of Ba took the place of one of Ti or Si or N in a supercell of 96 atoms that repeats every 10.3 Å, and the atoms were relaxed in the fixed cell. Each of five unlike sites was calculated.", "No site between the atoms was calculated. Each relaxation kept its starting symmetry, so a lower form with less would have been missed. Zero-point motion and the entropy of vibrations are left out.", "An element's sites are numbered in the order in which the structure lists them."], "caution": "Some of these results are doubtful; see the notes after them.", "values": {"replaces": "Ti", "site": ["Ti", "4a", 0, 0, 0], "heat_of_solution_from_its_element_eV": 2.85, "chemical_potential_of_the_replaced_atom_for_that_heat_from_its_element_eV": -1.64, "heat_of_solution_at_saturation_eV": 4.68, "change_of_volume_Å3_per_solute_atom": 16.8}, "structure": {"cell": {"a": 8.403}, "sites": [["Ti", "4a", 0, 0, 0], ["Ti", "24d", 0, 0.25, 0.25], ["Si", "4b", 0.5, 0.5, 0.5], ["N", "8c", 0.25, 0.25, 0.25], ["N", "24e", 0.2688, 0, 0]], "relaxed_in": "r²SCAN", "starting_structure": "an ordered model of a disordered alloy, made by putting other elements into a structure from the Materials Project or the Crystallography Open Database and relaxing it with the learned potential PET-OMat"}, "ground_state": {"method": "r²SCAN", "program": "dft", "energy_above_hull_meV_per_atom": 175, "magnetic_order": "none"}, "notes_on_the_results": {"notes": ["Its heat of solution on Ti1 is 2.85 eV, counted from bcc Ba (space group Im-3m). That is for the growth of the host that favours the solute most, with a chemical potential, counted from the element at 0 K, of −1.64 eV for Ti, in equilibrium with solid Si₃N₄ from the Materials Project and solid TiN from the Materials Project. It would be 3.85 eV on Si, 7.88 eV on Ti2, 12.26 eV on N2 and 14.04 eV on N1, in the growth that favours each. At saturation the heat on Ti1 is 4.68 eV, with chemical potentials, counted from the elements at 0 K, of −1.83 eV for Ba and −1.64 eV for Ti, in equilibrium with elemental Si, solid TiN from the Materials Project and solid BaSi₆N₈ from the Materials Project. The higher that is, the less dissolves. The host lies 175 meV per atom above its competing phases, which set the chemical potentials. Its own atoms' are on average that much higher, and one element's may be several times that, which would shift the heats.", "Relaxing moves the nearest atoms: 6 N by 0.24 Å outwards on average. By the cell's stress and the host's bulk modulus, each atom of Ba would swell the crystal by 16.8 Å³, or 182% of a mean atom's volume. For the fixed cell's strain, 0.19 eV has been taken off its energy there. For so large a misfit, larger cells changed the heats by up to 0.2 eV in our tests. No moment was put on the solute."]}, "run_times": {"this_property": ["Choice of a supercell: 2 s on 16 vCPUs (AMD EPYC).", "r²SCAN single point, 3 runs (16 atoms, 1,152 k-points): 61 to 81 s each on 4 vCPUs (AMD EPYC), summing to 3.4 min.", "r²SCAN single point, 10 runs (96 atoms): from 65 s (3×3×3 k-mesh, spin-polarised) to 6.5 min (192 k-points) on 16 vCPUs (AMD EPYC), summing to 35 min.", "r²SCAN relaxation in a fixed cell, 10 runs (96 atoms, 3×3×3 k-mesh): from 47 s (7 steps) to 3.6 min (9 steps) on 16 vCPUs (AMD EPYC), summing to 16 min.", "Together these used 14 vCPU-hours.", "Its runs, timed or not, include those on the perfect crystal, but not any shared ones behind its elements' energies and its competing phases."]}}